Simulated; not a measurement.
{"formula": "LaRh4Ga6", "space_group": "P-6m2", "property": "plasma frequency and Fermi velocity", "method": {"name": "r²SCAN", "program": "The DFT code and BoltzTraP2 26.3.1", "known_error": "In our tests on 28 metals, its plasma frequencies missed the measured ones by 13% in the median and were mostly too high, most of all in the magnets Fe and FeSn, at 1.7 and 2.6 times the measured."}, "notes": ["BoltzTraP2 interpolated the bands from 629 irreducible k-points. The sums over the Fermi surface are at 300 K, without spin–orbit coupling. The plasma frequency is Drude's, unscreened. All electrons are taken to have one mean free path λ, which isn't calculated. Correlations that make electrons heavier are left out."], "structure": {"cell": {"a": 7.281, "c": 3.97}, "sites": [["La", "1a", 0, 0, 0], ["Rh", "1c", "1/3", "2/3", 0], ["Rh", "3k", 0.7949, 0.2051, 0.5], ["Ga", "3j", 0.5342, 0.4658, 0], ["Ga", "3k", 0.1984, 0.8016, 0.5]], "relaxed_in": "r²SCAN", "starting_structure": "a calculated one from the Alexandria database"}, "values": {"plasma_frequency_eV": 4.27, "rms_fermi_velocity_1e5_m_per_s": 5.51, "resistivity_times_mean_free_path_1e-16_ohm_m2": 15.6, "lowest_plasma_frequency_eV": 3.06, "highest_plasma_frequency_eV": 6.0, "resistivity_times_mean_free_path_along_best_axis_1e-16_ohm_m2": 8.44, "resistivity_times_mean_free_path_along_worst_axis_1e-16_ohm_m2": 27.1}, "ground_state": {"method": "r²SCAN", "program": "dft", "energy_above_hull_meV_per_atom": 84, "magnetic_order": "none"}, "notes_on_the_results": {"notes": ["The plasma frequency is 3.06 eV in the ab plane and 6.00 along c, with a root mean square of 4.27. On their own k-mesh, these sums have 0.38 states per eV and atom at the Fermi level.", "The resistivity times λ is 27.1 × 10⁻¹⁶ Ω m² in the ab plane and 8.44 along c, with a harmonic mean of 15.6."]}, "run_times": {"this_property": ["r²SCAN single point with band energies (11 atoms, 360 k-points, bands at 56 k-points): 18 s on 4 vCPUs (AMD EPYC).", "r²SCAN single point with band energies, 6 runs (11 atoms, 360 k-points): from 13 s (bands at 108 k-points) to 32 s (bands at 320 k-points) on 16 vCPUs (AMD EPYC), summing to 2.6 min.", "BoltzTraP2, band interpolation and Boltzmann transport, 4 runs (11 atoms, 7 bands): from 4 s (56 irreducible k-points) to 11 s (629 irreducible k-points) on 4 vCPUs (AMD EPYC), summing to 25 s.", "Together these used 44 vCPU-minutes."]}}